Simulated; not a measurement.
{"material": "amorphous Si₉₃Ti₇ oxide", "family": "silicate glasses and oxynitrides", "design": {"base": "Si", "second": "Ti", "second_percent": 7, "third": null, "third_percent": 0, "fourth": null, "fourth_percent": 0, "nitrogen": 0}, "nominal_atomic_percent": {"O": 66.67, "Si": 31.0, "Ti": 2.33}, "method": "The learned potential PET-MAD-S 1.6 cooled 6 melts of about 100 atoms (starting temperature 4300 to 4500 K) at 95 to 99 K/ps, with its pressure corrected to DFT's, to 45% of their starting temperature, and then to 300 K in a few ps. r²SCAN+rVV10 then relaxed each glass's atoms and volume at 0 K. Springs kept the hot anions from pairing. So fast a quench leaves more disorder than a real glass has, and the composition may really crystallise or unmix. VASP then calculated the cells in r²SCAN+rVV10 at one k-point, without spin. A learned potential proposes how the ions follow a strain or a field, and directions in which it slides are pinned. That can leave one cell's modulus a fifth too high. The moduli are Voigt's averages, an upper bound. Neighbours are counted within 1.32 times the cation's usual distance to its three nearest anions, and their means are over the cations. The mean bond length averages each kind of bond's median. The formation energy is from the elements' crystals and molecules, with no correction. The electrons' responses are plain r²SCAN's. The spectrum is of independent electrons on a finer mesh, with the empty bands raised by HSE06's shift. Tauc's line is fitted where α is 30,000 to 100,000 per cm, and no gap is given where it ends well below the cells' lowest transitions. The index is at 633 nm, from ε∞ in a finite field, with that spectrum's dispersion.", "check_against_measurements": {"summary": "Against measurements on dense films and bulk glasses of oxides and oxynitrides, this method's mean error, and its root-mean-square error in a change, were: density 1% low and 5% (45 cases); Young's modulus 18% low and 21% (29 cases); index 1% high and 3% (34 cases); dielectric constant κ 3% low and 37% (76 cases); Tauc gap 13% low and 23% (31 cases, and 1 with no value). Over amorphous materials of all sorts, they were 1% high and 2% for 50 bond lengths, and 1% high and 13% for 53 coordination numbers. No formation energy or thermal conductivity was compared.", "properties": {"density": {"bar": "met", "least_change_taken_as_resolved": "12%"}, "Young's modulus": {"bar": "missed, with an error in a change of 21% (23% among films), against a bar of 11% and 64% for predicting no change", "least_change_taken_as_resolved": "26%"}, "refractive index": {"bar": "missed, with an error in a change of 4.1% among films, against a bar of 3.5% and 19% for predicting no change", "least_change_taken_as_resolved": "7%"}, "dielectric constant κ": {"bar": "missed, with an error in a change of 37% (45% among films), against a bar of 15% and 90% for predicting no change", "least_change_taken_as_resolved": "45%"}, "Tauc gap": {"bar": "missed, with an error in a change of 23%, against a bar of 9% and 39% for predicting no change", "least_change_taken_as_resolved": "26%"}, "mean bond length": {"bar": "missed, with an error in a change of 2.7% among films, against a bar of 2% and 22% for predicting no change", "least_change_taken_as_resolved": "4%"}, "mean coordination number": {"bar": "missed, with an error in a change of 13% (15% among films), against a bar of 10% and 69% for predicting no change", "least_change_taken_as_resolved": "17%"}}}, "density_g_per_cm3": {"mean": 2.231, "standard_error": 0.052, "cells": 6}, "youngs_modulus_gpa": {"mean": 66.3, "standard_error": 3.046, "cells": 6}, "refractive_index": {"mean": 1.479, "standard_error": 0.014, "cells": 4}, "static_dielectric_constant": {"mean": 3.892, "standard_error": 0.125, "cells": 4}, "mean_coordination": {"mean": 4.03, "standard_error": 0.011, "cells": 6}, "mean_bond_length_angstrom": {"mean": 1.635, "standard_error": 0.001, "cells": 6}, "formation_energy_ev_per_atom": {"mean": -2.991, "standard_error": 0.004, "cells": 6}, "neighbours": {"O": {"Si": {"number": 1.862, "median_distance_angstrom": 1.62}, "Ti": {"number": 0.152, "median_distance_angstrom": 1.823}}, "Si": {"O": {"number": 4.005, "median_distance_angstrom": 1.62}}, "Ti": {"O": {"number": 4.357, "median_distance_angstrom": 1.823}}}, "notes_on_the_results": {"remarks": ["HSE06's highest filled and lowest empty levels at Γ, which may be a defect's, lie 5.53, 5.76, 6.07, 5.29 eV apart in the cells. It puts the six levels on each side of the gap 1.37 eV further apart, on average, than r²SCAN does.", "No Tauc gap is given, since the fitted line ends below the cells' lowest transitions.", "The cells' own indices are 1.473, 1.450, 1.474, 1.517, and those cells' mean density is 2.191 g/cm³."]}, "run_times": ["melt and quench on the learned potential PET-MAD-S 1.6 (with VASP's single points, to correct its pressure), 6 runs (99 to 102 atoms): 4,328 to 8,093 s each on 4 vCPUs (AMD EPYC).", "r²SCAN+rVV10 relaxation in VASP, 6 runs (99 to 102 atoms): 255 to 990 s each on 16 vCPUs (AMD EPYC, Intel Xeon).", "r²SCAN response to a field in VASP, 4 runs (99 to 102 atoms): 1,385 to 2,159 s each on 16 vCPUs (AMD EPYC).", "r²SCAN+rVV10 force constants in VASP, 4 runs (99 to 102 atoms): 479 to 1,034 s each on 16 vCPUs (AMD EPYC, Intel Xeon).", "r²SCAN+rVV10 elastic constants in VASP, 6 runs (99 to 102 atoms): 635 to 1,922 s each on 16 vCPUs (AMD EPYC, Intel Xeon).", "HSE06 levels in VASP, 4 runs (99 to 102 atoms): 116 to 192 s each on 16 vCPUs (AMD EPYC, Intel Xeon).", "r²SCAN optical spectrum in VASP, 4 runs (99 to 102 atoms): 381 to 863 s each on 16 vCPUs (AMD EPYC, Intel Xeon).", "r²SCAN response to a field in VASP (again, by damped steps, as the Born charges had missed their sum rule), 3 runs (99 to 102 atoms): 1,153 to 2,859 s each on 16 vCPUs (AMD EPYC, Intel Xeon)."]}